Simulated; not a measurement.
{"formula": "Ba2MgPd2", "space_group": "C2/m", "property": "plasma frequency and Fermi velocity", "method": {"name": "r²SCAN", "program": "The DFT code and BoltzTraP2 26.3.1", "known_error": "In our tests on 28 metals, its plasma frequencies missed the measured ones by 13% in the median and were mostly too high, most of all in the magnets Fe and FeSn, at 1.7 and 2.6 times the measured."}, "notes": ["BoltzTraP2 interpolated the bands from 3935 irreducible k-points. The sums over the Fermi surface are at 300 K, without spin–orbit coupling. The plasma frequency is Drude's, unscreened. All electrons are taken to have one mean free path λ, which isn't calculated. Correlations that make electrons heavier are left out."], "structure": {"cell": {"a": 13.032, "b": 4.491, "c": 11.638, "beta": 120.89}, "sites": [["Ba", "4i", 0.0157, 0, 0.1813], ["Ba", "4i", 0.1745, 0, 0.6115], ["Mg", "4i", 0.2764, 0, 0.1109], ["Pd", "4i", 0.3683, 0, 0.944], ["Pd", "4i", 0.4899, 0, 0.3721]], "relaxed_in": "r²SCAN", "starting_structure": "a calculated one from the Alexandria database"}, "values": {"plasma_frequency_eV": 2.47, "rms_fermi_velocity_1e5_m_per_s": 3.72, "resistivity_times_mean_free_path_1e-16_ohm_m2": 32.6, "lowest_plasma_frequency_eV": 2.31, "highest_plasma_frequency_eV": 2.61, "resistivity_times_mean_free_path_along_best_axis_1e-16_ohm_m2": 30.2, "resistivity_times_mean_free_path_along_worst_axis_1e-16_ohm_m2": 37.2}, "ground_state": {"method": "r²SCAN", "program": "dft", "energy_above_hull_meV_per_atom": 32, "magnetic_order": "none"}, "notes_on_the_results": {"notes": ["The plasma frequency is 2.61 eV at 4° from c, 2.47 along b and 2.31 at 4° from the normal to the bc plane, with a root mean square of 2.47. On their own k-mesh, these sums have 0.49 states per eV and atom at the Fermi level.", "The resistivity times λ is 30.2 × 10⁻¹⁶ Ω m² along b, 31.1 at 18° from c and 37.2 at 18° from the normal to the bc plane, with a harmonic mean of 32.6."]}, "run_times": {"this_property": ["r²SCAN single point with band energies, 12 runs (10 atoms, 160 k-points): from 12 s (bands at 85 k-points) to 48 s (bands at 1,312 k-points) on 16 vCPUs (AMD EPYC), summing to 5.8 min.", "BoltzTraP2, band interpolation and Boltzmann transport, 4 runs (10 atoms, 5 bands): from 3 s (85 irreducible k-points) to 9 s (1,411 irreducible k-points) on 4 vCPUs (AMD EPYC), summing to 19 s.", "BoltzTraP2, band interpolation and Boltzmann transport (10 atoms, 5 bands, 3,935 irreducible k-points): 33 s on 32 vCPUs (AMD EPYC).", "Together these used 1.9 vCPU-hours."]}}